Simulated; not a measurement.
{"formula": "CaMgSiO4", "space_group": "Pnma", "property": "the thermal expansion, the Grüneisen parameter, and the volume and bulk modulus when warm", "method": {"name": "quasi-harmonic phonons, starting from the crystal as relaxed in r²SCAN", "program": "The DFT code; the learned potential PET-OMAD; the learned potential PET-MAD; the learned potential PET-OMat", "settings": {"functional": "r2SCAN", "axes": false}, "run_in": "r²SCAN", "by_quantity": ["bulk modulus: r²SCAN, Reuss's bound at 300 K", "Grüneisen parameter: r²SCAN, quasi-harmonic to first order, at 300 K", "heat capacity: r²SCAN, quasi-harmonic to first order, at constant pressure, with the electrons' part, if any, at 300 K", "linear thermal expansion: r²SCAN, quasi-harmonic to first order, at 300 K; a mean over directions", "mean linear thermal expansion: r²SCAN, quasi-harmonic to first order; a mean over directions"], "in_general": "Phonons at a few wavevectors are calculated with the crystal pulled and pushed, after relaxing it in the chosen functional. Grüneisen's relation gives the expansion, at the volume of 0 K. Further anharmonicity and magnetic disorder are left out. For 50 simple crystals at 300 K, PBEsol and r²SCAN were typically 5–10% off measurement, and one time in ten a quarter off (Adachi, 2009; Corruccini and Gniewek, 1961; others). The DFT code gives the forces and stresses. Our own scripts take the compliance and the phonons by finite differences, and sum over the modes. Learned potentials, on structures that they relaxed, usually guide the choice of wavevectors and swelling.", "caveats": ["Learned potentials only chose its wavevectors and screened its stability.", "This first-order formula was chosen here over the full quasi-harmonic one because it matched measured expansions better, and this crystal may have been among those compared."]}, "caution": "Some of these results are doubtful; see the notes after them.", "structure": {"cell": {"a": 11.091, "b": 6.366, "c": 4.815}, "sites": [["Ca", "4c", 0.2236, 0.25, 0.4777], ["Mg", "4a", 0, 0, 0], ["Si", "4c", 0.4194, 0.25, 0.911], ["O", "4c", 0.0518, 0.25, 0.7476], ["O", "4c", 0.4232, 0.25, 0.2469], ["O", "8d", 0.1469, 0.5448, 0.2723]], "relaxed_in": "r²SCAN", "starting_structure": "a measured one from the Crystallography Open Database"}, "values": {"mean_linear_thermal_expansion_at_300_K_by_r²SCAN_in_10⁻⁶/K": 9.2, "mean_linear_thermal_expansion_from_300_to_1000_K_by_r²SCAN_in_10⁻⁶/K": 10.9, "mean_Grüneisen_parameter_at_300_K_by_r²SCAN": 1.24, "thermal_pressure_coefficient_at_300_K_by_r²SCAN_in_MPa/K": 2.92, "Reuss_bulk_modulus_at_300_K_by_r²SCAN_in_GPa": "104.0 (and 109.6 at 0 K without vibrations)", "heat_capacity_at_constant_pressure_at_300_K_by_r²SCAN_in_J/(K·mol_of_atoms)": 17.6, "volume_at_300_K_with_vibrations_by_r²SCAN_in_Å³_per_atom": "12.31 (and 12.14 without them)", "mean_linear_thermal_expansion_at_300_K_in_the_full_quasi-harmonic_approximation_by_r²SCAN_in_10⁻⁶/K": 9.5, "share_of_the_positive_part_of_the_expansion_at_300_K_that_modes_with_a_negative_Grüneisen_parameter_cancel_by_r²SCAN_in_%": 0}, "notes_on_the_results": {"notes": ["Thermal expansion, quasi-harmonic to first order, in the DFT code with r²SCAN. The phonons are frozen waves at one special wavevector, in a supercell of 56 atoms, with the crystal pulled and pushed by up to 0.8%. The wavevectors were chosen by the learned potentials PET-OMAD and PET-MAD, which give 9.6 and 9.6 × 10⁻⁶/K for the mean coefficient, on structures that the potentials relaxed and DFT didn't. In our tests on smaller cells such a set typically missed a denser one's mean coefficient by 1%, and one time in ten by 4%.", "At 300 K the mean linear coefficient is 9.2 × 10⁻⁶/K. The mean coefficient is 3.4 at 100 K, 7.4 at 200 K, 10.1 at 400 K, 10.7 at 500 K, 11.2 at 700 K, 11.5 at 1000 K and 11.6 at 1300 K, and averages 10.9 from 300 to 1000 K. The modes and the stiffness are kept as at 0 K, so a real crystal's coefficient usually rises further when hot.", "At 300 K the coefficient is the mean Grüneisen parameter, 1.24, times the heat capacity, 2.36 J/(K cm³), over three times the bulk modulus, 105.9 GPa by Reuss's bound, all at the volume that zero-point motion gives at 0 K. The first two multiply to the thermal pressure coefficient, by which the pressure rises at fixed volume: 2.92 MPa/K. The full quasi-harmonic approximation, which lets the crystal soften as it swells and here, as a simplification, takes each frequency as a straight line in the strain, gives 9.5 × 10⁻⁶/K, and in insulators tends to overshoot.", "The lowest third of the modes, at 198 cm⁻¹ on average and with 37% of their kinetic energy on O, have a Grüneisen parameter of 1.41, and add 4.6 × 10⁻⁶/K to the mean coefficient. For the middle third (367 cm⁻¹, 63% on O) those are 1.38 and 3.8, and for the highest (748 cm⁻¹, 71% on O) 0.55 and 0.8. In our test, a finer set of wavevectors typically moved such a parameter by under 0.1, but by up to 0.4, and a frequency by up to 6%. No mode at these wavevectors has a negative Grüneisen parameter.", "Zero-point motion changes the static crystal's volume by +0.91%, and warming to 300 K by a further +0.45%, which makes 12.31 Å³ per atom. That takes the bulk modulus from the static crystal's 109.6 GPa to 104.0. The heat capacity at 300 K is 17.4 J/(K·mol of atoms) at constant volume, and 17.6 at constant pressure.", "The calculated modes' frequencies follow, in cm⁻¹ at the volume of 0 K, with each one's Grüneisen parameter under an even pressure in brackets. At q = (0, 1/2, 0): 2 × 107 (0.45), 2 × 117 (1.32), 2 × 127 (0.70), 2 × 139 (0.96), 2 × 180 (1.97), 2 × 184 (0.72), 2 × 194 (1.48), 2 × 205 (2.19), 2 × 235 (1.14), 2 × 237 (1.89), 2 × 248 (1.92), 2 × 253 (1.60), 2 × 270 (1.66), 2 × 274 (1.96), 2 × 287 (2.23), 2 × 300 (1.83), 2 × 304 (1.53), 2 × 304 (1.07), 2 × 330 (1.75), 2 × 340 (1.41), 2 × 346 (1.23), 2 × 349 (1.45), 2 × 402 (0.97), 2 × 405 (1.07), 2 × 431 (1.06), 2 × 435 (1.17), 2 × 448 (1.25), 2 × 461 (0.98), 2 × 515 (0.47), 2 × 525 (0.56), 2 × 563 (0.55), 2 × 566 (0.59), 2 × 585 (0.62), 2 × 589 (0.62), 2 × 820 (0.47), 2 × 827 (0.50), 2 × 846 (0.53), 2 × 847 (0.54), 2 × 935 (0.49), 2 × 936 (0.56), 2 × 953 (0.62), 2 × 961 (0.59). Here q is in the reciprocal axes of the conventional cell.", "In DFT the crystal is stable at the wavevectors that were calculated, near the volume that zero-point motion gives it, and hasn't been tested elsewhere. It is stable throughout the zone in the learned potentials PET-OMAD, PET-MAD and PET-OMat, on structures that the potentials relaxed and DFT didn't. Left out are defects, melting and other changes of phase, and any anharmonicity beyond the modes' shift with strain."], "on_the_method": {"caveats": ["The wavevectors were chosen by the learned potentials PET-OMAD and PET-MAD, which give 9.6 and 9.6 × 10⁻⁶/K for the mean coefficient, on structures that the potentials relaxed and DFT didn't. In our tests on smaller cells such a set typically missed a denser one's mean coefficient by 1%, and one time in ten by 4%.", "For the middle third (367 cm⁻¹, 63% on O) those are 1.38 and 3.8, and for the highest (748 cm⁻¹, 71% on O) 0.55 and 0.8. In our test, a finer set of wavevectors typically moved such a parameter by under 0.1, but by up to 0.4, and a frequency by up to 6%."]}}, "run_times": {"this_calculation": ["The learned potential PET-OMAD, relaxation, and quasi-harmonic phonons in supercells (28-atom unit cell): 2.4 min on 4 vCPUs (Intel Xeon).", "The learned potential PET-MAD, relaxation, and quasi-harmonic phonons in supercells (28-atom unit cell): 3.7 min on 4 vCPUs (Intel Xeon).", "The learned potential PET-OMat, relaxation, and quasi-harmonic phonons in supercells (28-atom unit cell): 2.4 min on 4 vCPUs (Intel Xeon).", "r²SCAN single point, 54 runs: from 5 s (28 atoms, 105 k-points) to 37 s (56 atoms, 12 k-points) on 16 vCPUs, summing to 9.7 min.", "Together these used 3.2 vCPU-hours."]}}